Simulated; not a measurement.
{"formula": "BaZrO3", "space_group": "Pm-3m", "property": "point defect", "of": {"defect": "interstitial H"}, "method": {"name": "DD-RSH-CAM supercell at one k-point, with the atoms held where r²SCAN left them after a search in PBEsol, and corrected for its size", "program": "VASP 6.6.1, with our DFT code for the band gap and the permittivities, and pydefect 0.10.1 for the correction", "known_error": "Hydrogen's levels were 0.13 eV from measured ones on average in eight semiconductors, though in wide gaps it came out deep where a shallow state is also seen."}, "notes": ["Charges from +1 to −1 were calculated, in a supercell of 60 atoms whose images lie 10.3 Å apart. There, at one mean-value k-point, away from Γ, VASP relaxed ten defect structures with PBEsol, and then, with r²SCAN, the best at each charge that the defect held. A relaxation stops, often at its first step in the second functional, once it is predicted to gain under 4 meV more in the first or 8 meV in the second, and that gain is counted. One that runs out of steps may have up to 50 meV left. The size correction (after Kumagai and Oba) uses a static permittivity of 54.", "VASP then ran DD-RSH-CAM on three of the defect's structures and on the perfect cell, with the atoms held. Those are the states that were stable in r²SCAN or might become so, and the hybrid hasn't tested any other charge. The valence-band top is the perfect cell's highest level, moved by r²SCAN's step from its k-point to the true top, and the gap of 5.8 eV is DD-RSH-CAM's by our DFT code. DD-RSH-CAM's share of exact exchange falls from 100% at short range to 22% at long range, which is the inverse of the crystal's electronic permittivity, and is half way between at 0.3 Å. Where a band edge is made of d levels whose shell isn't full, DD-RSH-CAM's gap can be far too wide: by 1 to 3 eV in the monoxides from MnO to NiO (Liu et al., 2020, J. Phys.: Condens. Matter 32, 015502). In our tests it is 0.7 eV too wide in TiO₂, whose shell is empty, and in LiCoO₂, whose cobalt has no moment, it is 6.5 eV where HSE06 gives 4.2.", "Only its likeliest places were calculated, so a lower one may have been missed. Only the nearest neighbours are listed, so longer bonds may be left out.", "The remaining notes are on the crystal's structure and ground state.", "The gap in r²SCAN is typically 20 to 30% too narrow, by our tests."], "structure": {"cell": {"a": 4.205}, "sites": [["Ba", "1a", 0, 0, 0], ["Zr", "1b", 0.5, 0.5, 0.5], ["O", "3c", 0, 0.5, 0.5]], "relaxed_in": "r²SCAN", "starting_structure": "a measured one from the Crystallography Open Database"}, "values": {"host_band_gap_eV": 5.82, "stable_charges": [1, -1], "transition_levels": [{"charges": "+1/-1", "above_valence_band_eV": 4.84, "below_conduction_band_eV": 0.97}]}, "ground_state": {"method": "r²SCAN", "program": "our DFT code", "energy_above_hull_meV_per_atom": 0, "magnetic_order": "none"}, "notes_on_the_results": {"notes": ["As the Fermi level rises through the gap, the defect's charge goes from +1 to −1. (+1/−1) lies 4.84 eV above the valence-band top and 0.97 eV below the conduction-band bottom. It takes more than one electron at once (negative U), and there the charge 0 lies 0.97 eV higher by a hydrogen-like estimate.", "Counting from the valence-band top, the study from r²SCAN's energies, in HSE06's gap of 4.7 eV, has (+1/−1) at 3.90 eV. That puts (+1/−1) 0.79 eV below HSE06's conduction-band bottom.", "At a charge of +1, it has 1 O at 0.97 Å. At a charge of −1, it has 3 O at 2.11 to 2.47 Å, 2 Zr at 2.18 to 2.23 Å and 2 Ba at 2.47 Å, and one O atom has moved 1.0 Å away from it."]}, "run_times": {"this_property": ["Our DFT code, r²SCAN DFPT permittivity and Born charges with their ground state (5 atoms, 128 k-points, 128-point k-mesh for the density and further k-points of its own for the field's response): 9 s on 4 vCPUs (Intel Xeon).", "Our DFT code, RPA@r²SCAN dielectric matrix at one q-point with its ground state (5 atoms, 2×2×2 k-mesh, 667 empty bands, 150 eV screening cutoff): 4 s on 4 vCPUs (AMD EPYC).", "Our DFT code, DD-RSH-CAM single point (5 atoms, 5×5×5 k-mesh): 9 s on 16 vCPUs (AMD EPYC).", "Our DFT code, DD-RSH-CAM's screened stand-in single point with band energies (5 atoms, 5×5×5 k-mesh, bands at 1 k-point): 11 s on 16 vCPUs (AMD EPYC).", "Our DFT code, r²SCAN single point (5 atoms, 128 k-points): 2 s on 4 vCPUs (AMD EPYC).", "Our DFT code, HSE06 single point with band energies (5 atoms, 5×5×5 k-mesh, bands at 1 k-point): 8 s on 16 vCPUs (AMD EPYC).", "Our DFT code, r²SCAN single point with band energies (5 atoms, 256 k-points, bands at 4 k-points): 4 s on 4 vCPUs (AMD EPYC).", "Our DFT code, r²SCAN DFPT Γ-point phonons, permittivity and Born charges with their ground state (5 atoms, 128 k-points, 128-point k-mesh for the density and further k-points of its own for the field's response): 17 s on 4 vCPUs (AMD EPYC).", "pydefect, finite-size charge corrections, 14 runs: 2 to 3 s each on 4 vCPUs, summing to 31 s.", "Its runs, timed or not, include those on the perfect crystal, and the semilocal search for the defect's structures."]}}